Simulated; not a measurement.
{"formula": "Hf2FeZn", "space_group": "P4/mmm", "property": "plasma frequency and Fermi velocity", "method": {"name": "r²SCAN", "program": "The DFT code and BoltzTraP2 26.3.1", "known_error": "In our tests on 28 metals, its plasma frequencies missed the measured ones by 13% in the median and were mostly too high, most of all in the magnets Fe and FeSn, at 1.7 and 2.6 times the measured."}, "notes": ["BoltzTraP2 interpolated the bands from 273 irreducible k-points. The sums over the Fermi surface are at 300 K, without spin–orbit coupling. The plasma frequency is Drude's, unscreened. All electrons are taken to have one mean free path λ, which isn't calculated. Correlations that make electrons heavier are left out.", "These are the figures of the magnetic order that is given, and can change much with that order.", "The remaining notes are on the crystal's structure and ground state.", "r²SCAN puts the magnetic metals Cr, Fe and Co too low in energy beside many of their compounds, so one that has been made can seem unstable, most of all where that element is among its competing phases.", "r²SCAN can give a metal moments that are too large, or that the real one lacks, and can choose the wrong order."], "values": {"plasma_frequency_eV": 3.96, "rms_fermi_velocity_1e5_m_per_s": 4.45, "resistivity_times_mean_free_path_1e-16_ohm_m2": 15.0, "lowest_plasma_frequency_eV": 3.61, "highest_plasma_frequency_eV": 4.58, "resistivity_times_mean_free_path_along_best_axis_1e-16_ohm_m2": 11.4, "resistivity_times_mean_free_path_along_worst_axis_1e-16_ohm_m2": 17.8, "spin_polarisation_of_current_percent": 49}, "structure": {"cell": {"a": 4.534, "c": 3.286}, "sites": [["Hf", "2e", 0, 0.5, 0.5], ["Fe", "1a", 0, 0, 0], ["Zn", "1c", 0.5, 0.5, 0]], "relaxed_in": "r²SCAN", "starting_structure": "a calculated one from the Alexandria database"}, "ground_state": {"method": "r²SCAN", "program": "dft", "energy_above_hull_meV_per_atom": 69, "magnetic_order": "ferrimagnetic"}, "notes_on_the_results": {"notes": ["The plasma frequency is 3.61 eV in the ab plane and 4.58 along c, with a root mean square of 3.96.", "The resistivity times λ is 17.8 × 10⁻¹⁶ Ω m² in the ab plane and 11.4 along c, with a harmonic mean of 15.0.", "The mean plasma frequency is 3.42 eV for the majority spin and 2.00 eV for the minority spin, which add in squares. In these sums the two spins have 0.31 and 0.21 states per eV and atom, with root-mean-square velocities of 4.98 and 3.53 × 10⁵ m/s. With one relaxation time, the current's spin polarisation is 49%, in favour of the majority spin."]}, "run_times": {"this_property": ["r²SCAN single point with band energies, 3 runs (4 atoms, 3,146 k-points, spin-polarised): from 10 s (bands at 273 k-points) to 26 s (bands at 117 k-points) on 16 vCPUs, summing to 52 s.", "BoltzTraP2, band interpolation and Boltzmann transport, 2 runs (4 atoms, 9 bands): 11 s (273 irreducible k-points) and 12 s (117 irreducible k-points) on 4 vCPUs (AMD EPYC).", "Together these used 15 vCPU-minutes."]}}